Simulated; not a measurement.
{"formula": "BaSrZnS3", "space_group": "Pnma", "property": "infrared spectrum", "method": {"name": "r²SCAN+rVV10, from the harmonic vibrations at Γ and the Born charges, with the response to a field in r²SCAN", "program": "dft", "known_error": "In our tests of r²SCAN on 200 measured infrared and Raman lines of 41 crystals, half of the frequencies were within 1.6% and nine in ten within 7%, soft ones worst, but no intensity was compared with a measurement."}, "notes": ["By symmetry, the optical modes are 12Ag + 6B1g + 12B2g + 6B3g, seen in Raman spectra alone; 11B1u + 5B2u + 11B3u, seen in infrared spectra alone; and 6Au, seen in neither.", "Only a few kinds of bond are examined in naming a mode's motion, so it may also stretch others.", "The lines are at their harmonic, transverse frequencies. Stability away from Γ wasn't calculated. Intensities are areas, averaged over directions and for a mole of the formula as it's written. A relative one has the largest as 100, and is null where symmetry forbids the line. Brackets give the direction of the field that is absorbed. Only the main shares of the kinetic energy are given.", "The remaining notes are on the crystal's structure and ground state.", "The gap in r²SCAN+rVV10 is typically 20 to 30% too narrow, by our tests."], "values": {"infrared_active_lines": 27, "strongest_line_cm-1": 182, "its_intensity_km_per_mol": 513, "total_intensity_km_per_mol": 2035, "highest_polar_longitudinal_frequency_cm-1": 336, "lines": [{"frequency_cm-1": 42, "symmetry": "Au", "relative_intensity": null, "raman_active": false, "kinetic_energy": "Ba 68%, S 18%"}, {"frequency_cm-1": 48, "symmetry": "Ag", "relative_intensity": null, "raman_active": true, "kinetic_energy": "Sr 45%, S 22%, Ba 17%"}, {"frequency_cm-1": 51, "symmetry": "B1g", "relative_intensity": null, "raman_active": true, "kinetic_energy": "Sr 53%, S 26%, Zn 20%"}, {"frequency_cm-1": 52, "symmetry": "B1u (∥ c)", "relative_intensity": 0, "raman_active": false, "kinetic_energy": "Ba 69%, S 16%"}, {"frequency_cm-1": 65, "symmetry": "B3g", "relative_intensity": null, "raman_active": true, "kinetic_energy": "Ba 90%"}, {"frequency_cm-1": 65, "symmetry": "B1g", "relative_intensity": null, "raman_active": true, "kinetic_energy": "Ba 91%"}, {"frequency_cm-1": 72, "symmetry": "B2u (∥ b)", "relative_intensity": 0, "raman_active": false, "kinetic_energy": "Ba 48%, Sr 35%"}, {"frequency_cm-1": 77, "symmetry": "B2g", "relative_intensity": null, "raman_active": true, "kinetic_energy": "Sr 39%, Ba 32%, S 16%"}, {"frequency_cm-1": 79, "symmetry": "Ag", "relative_intensity": null, "raman_active": true, "kinetic_energy": "Ba 70%"}, {"frequency_cm-1": 80, "symmetry": "B3u (∥ a)", "relative_intensity": 0, "raman_active": false, "kinetic_energy": "Sr 52%, Ba 35%"}, {"frequency_cm-1": 82, "symmetry": "B2g", "relative_intensity": null, "raman_active": true, "kinetic_energy": "Ba 69%, Zn 19%"}, {"frequency_cm-1": 83, "symmetry": "Ag", "relative_intensity": null, "raman_active": true, "kinetic_energy": "Sr 45%, Ba 40%"}, {"frequency_cm-1": 86, "symmetry": "B2g", "relative_intensity": null, "raman_active": true, "kinetic_energy": "Ba 43%, Zn 24%, S 18%"}, {"frequency_cm-1": 88, "symmetry": "B3u (∥ a)", "relative_intensity": 0, "raman_active": false, "kinetic_energy": "Ba 56%, Zn 22%, S 22%"}, {"frequency_cm-1": 91, "symmetry": "B3g", "relative_intensity": null, "raman_active": true, "kinetic_energy": "Zn 77%, S 16%"}, {"frequency_cm-1": 95, "symmetry": "B3u (∥ a)", "relative_intensity": 0, "raman_active": false, "kinetic_energy": "Sr 64%, Ba 16%"}, {"frequency_cm-1": 97, "symmetry": "Au", "relative_intensity": null, "raman_active": false, "kinetic_energy": "Zn 67%, Ba 21%"}, {"frequency_cm-1": 98, "symmetry": "Ag", "relative_intensity": null, "raman_active": true, "kinetic_energy": "Sr 45%, Zn 31%"}, {"frequency_cm-1": 104, "symmetry": "B1g", "relative_intensity": null, "raman_active": true, "kinetic_energy": "Zn 63%, Sr 23%"}, {"frequency_cm-1": 104, "symmetry": "B2u (∥ b)", "relative_intensity": 0, "raman_active": false, "kinetic_energy": "Zn 64%, Sr 19%"}, {"frequency_cm-1": 105, "symmetry": "Au", "relative_intensity": null, "raman_active": false, "kinetic_energy": "Sr 95%"}, {"frequency_cm-1": 105, "symmetry": "B3g", "relative_intensity": null, "raman_active": true, "kinetic_energy": "Sr 89%"}, {"frequency_cm-1": 117, "symmetry": "B1u (∥ c)", "relative_intensity": 9, "raman_active": false, "kinetic_energy": "Sr 43%, Zn 40%"}, {"frequency_cm-1": 120, "symmetry": "B2g", "relative_intensity": null, "raman_active": true, "kinetic_energy": "Zn 49%, Sr 41%"}, {"frequency_cm-1": 121, "symmetry": "B1u (∥ c)", "relative_intensity": 3, "raman_active": false, "kinetic_energy": "Ba 41%, Zn 27%, S 18%"}, {"frequency_cm-1": 121, "symmetry": "B3u (∥ a)", "relative_intensity": 0, "raman_active": false, "kinetic_energy": "Zn 42%, Ba 24%, S 18%"}, {"frequency_cm-1": 121, "symmetry": "Ag", "relative_intensity": null, "raman_active": true, "kinetic_energy": "Zn 47%, Ba 24%, S 22%"}, {"frequency_cm-1": 124, "symmetry": "B1u (∥ c)", "relative_intensity": 1, "raman_active": false, "kinetic_energy": "Ba 33%, Sr 26%, Zn 25%"}, {"frequency_cm-1": 130, "symmetry": "B2g", "relative_intensity": null, "raman_active": true, "kinetic_energy": "Ba 40%, Zn 31%, S 20%"}, {"frequency_cm-1": 132, "symmetry": "B3u (∥ a)", "relative_intensity": 23, "raman_active": false, "kinetic_energy": "Zn 33%, Sr 25%, S 22%"}, {"frequency_cm-1": 141, "symmetry": "Ag", "relative_intensity": null, "raman_active": true, "kinetic_energy": "Ba 31%, Sr 31%, S 22%"}, {"frequency_cm-1": 141, "symmetry": "B1u (∥ c)", "relative_intensity": 15, "raman_active": false, "kinetic_energy": "Sr 74%, S 22%"}, {"frequency_cm-1": 152, "symmetry": "B2g", "relative_intensity": null, "raman_active": true, "kinetic_energy": "Sr 74%"}, {"frequency_cm-1": 165, "symmetry": "B1u (∥ c)", "relative_intensity": 0, "raman_active": false, "kinetic_energy": "S 68%"}, {"frequency_cm-1": 167, "symmetry": "B2u (∥ b)", "relative_intensity": 2, "raman_active": false, "kinetic_energy": "S 89%"}, {"frequency_cm-1": 168, "symmetry": "B2g", "relative_intensity": null, "raman_active": true, "kinetic_energy": "S 92%"}, {"frequency_cm-1": 171, "symmetry": "B1g", "relative_intensity": null, "raman_active": true, "kinetic_energy": "S 89%"}, {"frequency_cm-1": 172, "symmetry": "Au", "relative_intensity": null, "raman_active": false, "kinetic_energy": "S 97%"}, {"frequency_cm-1": 172, "symmetry": "B3g", "relative_intensity": null, "raman_active": true, "kinetic_energy": "S 98%"}, {"frequency_cm-1": 173, "symmetry": "Au", "relative_intensity": null, "raman_active": false, "kinetic_energy": "S 86%"}, {"frequency_cm-1": 174, "symmetry": "B3u (∥ a)", "relative_intensity": 8, "raman_active": false, "kinetic_energy": "S 90%"}, {"frequency_cm-1": 177, "symmetry": "B3g", "relative_intensity": null, "raman_active": true, "kinetic_energy": "S 89%"}, {"frequency_cm-1": 182, "symmetry": "B2u (∥ b)", "relative_intensity": 100, "raman_active": false, "kinetic_energy": "S 74%, Sr 20%"}, {"frequency_cm-1": 183, "symmetry": "B1g", "relative_intensity": null, "raman_active": true, "kinetic_energy": "S 77%, Sr 17%"}, {"frequency_cm-1": 185, "symmetry": "Ag", "relative_intensity": null, "raman_active": true, "kinetic_energy": "S 88%"}, {"frequency_cm-1": 199, "symmetry": "B1u (∥ c)", "relative_intensity": 69, "raman_active": false, "kinetic_energy": "S 78%"}, {"frequency_cm-1": 202, "symmetry": "B3u (∥ a)", "relative_intensity": 53, "raman_active": false, "kinetic_energy": "S 77%, Sr 16%"}, {"frequency_cm-1": 203, "symmetry": "Ag", "relative_intensity": null, "raman_active": true, "kinetic_energy": "S 78%, Sr 16%"}, {"frequency_cm-1": 220, "symmetry": "B2g", "relative_intensity": null, "raman_active": true, "kinetic_energy": "S 86%"}, {"frequency_cm-1": 224, "symmetry": "Ag", "relative_intensity": null, "raman_active": true, "kinetic_energy": "S 94%"}, {"frequency_cm-1": 243, "symmetry": "Au", "relative_intensity": null, "raman_active": false, "kinetic_energy": "S 86%", "motion": "stretches Zn–S"}, {"frequency_cm-1": 243, "symmetry": "B2u (∥ b)", "relative_intensity": 36, "raman_active": false, "kinetic_energy": "S 86%", "motion": "stretches Zn–S"}, {"frequency_cm-1": 246, "symmetry": "B2g", "relative_intensity": null, "raman_active": true, "kinetic_energy": "S 94%"}, {"frequency_cm-1": 247, "symmetry": "B3u (∥ a)", "relative_intensity": 15, "raman_active": false, "kinetic_energy": "S 74%, Zn 25%", "motion": "stretches Zn–S"}, {"frequency_cm-1": 248, "symmetry": "B1g", "relative_intensity": null, "raman_active": true, "kinetic_energy": "S 86%", "motion": "stretches Zn–S"}, {"frequency_cm-1": 248, "symmetry": "B3g", "relative_intensity": null, "raman_active": true, "kinetic_energy": "S 86%", "motion": "stretches Zn–S"}, {"frequency_cm-1": 249, "symmetry": "B1u (∥ c)", "relative_intensity": 8, "raman_active": false, "kinetic_energy": "S 97%"}, {"frequency_cm-1": 252, "symmetry": "Ag", "relative_intensity": null, "raman_active": true, "kinetic_energy": "S 75%, Zn 24%", "motion": "stretches Zn–S"}, {"frequency_cm-1": 253, "symmetry": "B1u (∥ c)", "relative_intensity": 0, "raman_active": false, "kinetic_energy": "S 71%, Zn 26%", "motion": "stretches Zn–S"}, {"frequency_cm-1": 255, "symmetry": "B3u (∥ a)", "relative_intensity": 9, "raman_active": false, "kinetic_energy": "S 88%"}, {"frequency_cm-1": 263, "symmetry": "B2g", "relative_intensity": null, "raman_active": true, "kinetic_energy": "S 82%, Zn 16%"}, {"frequency_cm-1": 282, "symmetry": "B3u (∥ a)", "relative_intensity": 12, "raman_active": false, "kinetic_energy": "S 73%, Zn 26%", "motion": "stretches Zn–S"}, {"frequency_cm-1": 288, "symmetry": "Ag", "relative_intensity": null, "raman_active": true, "kinetic_energy": "S 78%, Zn 21%", "motion": "stretches Zn–S"}, {"frequency_cm-1": 300, "symmetry": "B1u (∥ c)", "relative_intensity": 13, "raman_active": false, "kinetic_energy": "S 85%", "motion": "stretches Zn–S"}, {"frequency_cm-1": 316, "symmetry": "B1u (∥ c)", "relative_intensity": 12, "raman_active": false, "kinetic_energy": "S 89%", "motion": "stretches Zn–S"}, {"frequency_cm-1": 316, "symmetry": "B2g", "relative_intensity": null, "raman_active": true, "kinetic_energy": "S 87%", "motion": "stretches Zn–S"}, {"frequency_cm-1": 320, "symmetry": "B3u (∥ a)", "relative_intensity": 7, "raman_active": false, "kinetic_energy": "S 93%", "motion": "stretches Zn–S"}, {"frequency_cm-1": 323, "symmetry": "Ag", "relative_intensity": null, "raman_active": true, "kinetic_energy": "S 90%", "motion": "stretches Zn–S"}, {"frequency_cm-1": 335, "symmetry": "B2g", "relative_intensity": null, "raman_active": true, "kinetic_energy": "S 79%, Zn 17%", "motion": "stretches Zn–S"}]}, "structure": {"cell": {"a": 8.599, "b": 4.082, "c": 16.962}, "sites": [["Ba", "4c", 0.2411, 0.25, 0.0429], ["Sr", "4c", 0.078, 0.25, 0.7822], ["Zn", "4c", 0.1342, 0.25, 0.3636], ["S", "4c", 0.1827, 0.25, 0.2285], ["S", "4c", 0.3788, 0.25, 0.4207], ["S", "4c", 0.4981, 0.25, 0.897]], "relaxed_in": "r²SCAN+rVV10", "starting_structure": "a calculated one from the Open Quantum Materials Database"}, "ground_state": {"method": "r²SCAN+rVV10", "program": "dft", "energy_above_hull_meV_per_atom": 8, "magnetic_order": "none"}, "notes_on_the_results": {"notes": ["The Born charges, as means over directions and each element's atoms, are 2.74 for Ba, 2.41 for Sr, 1.85 for Zn and −2.33 for S. A line's dipole needn't follow from the mean Born charges, since their principal values run from 1.87 to 2.74 for Sr and from −2.92 to −1.88 for S."]}, "run_times": {"this_property": ["r²SCAN+rVV10 finite-difference Γ-point phonons with their ground state (24 atoms, 30 k-points): 5.1 min on 16 vCPUs (Intel Xeon).", "r²SCAN DFPT permittivity and Born charges with their ground state (24 atoms, 30 k-points, further k-points of its own for the field's response): 57 s on 16 vCPUs (AMD EPYC).", "Together these used 97 vCPU-minutes."]}}